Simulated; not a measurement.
{"formula": "Sr2Rh3ZnSb4", "space_group": "P-4m2", "property": "Bader charges", "method": {"name": "r²SCAN, with Bader's analysis of the density", "program": "our DFT code", "known_error": "In our tests on over 100 crystals, our DFT code's and VASP's mean charges of an element differed by 0.01 e in the median, and by about 0.3 e at most, in perchlorates, where our DFT code's match a calculation with all the electrons."}, "notes": ["Sites are numbered by element in the order of the structure's list, and are given only where an element's atoms differ by 0.05 e or more.", "A Bader charge is not an oxidation state: in a salt it's usually smaller, and in an alloy it also counts how the atoms share the space.", "Our own script averages the atoms' charges, and gives any maximum of the density on a bond between two like atoms of a non-metal or metalloid to those atoms.", "Electrons between the atoms, as in an electride, count as an atom's unless the density has a maximum there.", "The values leave out spin–orbit coupling."], "structure": {"cell": {"a": 4.596, "c": 10.696}, "sites": [["Sr", "2g", 0, 0.5, 0.2497], ["Rh", "1a", 0, 0, 0], ["Rh", "2g", 0, 0.5, 0.6181], ["Zn", "1b", 0.5, 0.5, 0], ["Sb", "1c", 0.5, 0.5, 0.5], ["Sb", "1d", 0, 0, 0.5], ["Sb", "2g", 0, 0.5, 0.8647]], "relaxed_in": "r²SCAN", "starting_structure": "a calculated one from the Alexandria database"}, "values": {"mean_charges_e": {"Sr": 1.41, "Rh": -0.83, "Zn": 0.21, "Sb": -0.14}, "charges_of_unlike_sites_e": {"Rh1": -0.71, "Rh2": -0.89, "Sb1": 0.14, "Sb2": 0.11, "Sb3": -0.4}, "mean_basin_volumes_Å3": {"Sr": 19.1, "Rh": 22.7, "Zn": 16.6, "Sb": 25.8}}, "ground_state": {"method": "r²SCAN", "program": "our DFT code", "energy_above_hull_meV_per_atom": 73, "magnetic_order": "none"}, "run_times": {"this_property": ["Our DFT code, r²SCAN single point with Bader charges (10 atoms, 384 k-points): 27 s on 4 vCPUs (AMD EPYC)."]}}